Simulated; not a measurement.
{"formula": "YNi3Al9", "space_group": "R32", "property": "surface energy and work function", "of": {"face": "(1 0 -1 0)", "termination": "Al, with Y2Ni6Al16 at 0.79 Å beneath it as cut"}, "method": {"name": "r²SCAN on a slab", "program": "dft", "known_error": "In our r²SCAN tests, work functions were 0.2 eV too low on average and up to 0.7 (37 faces of 16 crystals), and five elements' mean surface energies within 21% of measurement; compounds' are untested."}, "notes": ["The slab has no spin, so any moment that Ni would take up at the face is left out.", "The surface stress is rough: in our test on one face of a metal, it went from 0.8 to 1.9 N/m with the mesh and the thickness.", "The cut breaks 18.2 Al–Al (2.61 to 2.82 Å), 12.1 Ni–Al (2.43 to 2.60 Å), 6.1 Y–Al (2.98 to 3.06 Å) and 4.0 Y–Ni (3.27 to 3.28 Å) bonds per nm², for the two new faces together.", "The slab is bare and stoichiometric. A learned potential (PET-OMat) chose its cut and starting positions, from which r²SCAN relaxed it. A reconstruction may have been missed, and no other thickness was tried."], "values": {"surface_energy_J_per_m2": 1.61, "work_function_eV": 4.41, "tensile_surface_stress_averaged_over_directions_N_per_m": 2.0, "outer_atoms_move_out_from_slab_middle_A": {"Al": -0.02}}, "structure": {"cell": {"a": 7.246, "c": 27.264}, "sites": [["Y", "6c", 0, 0, 0.1669], ["Ni", "18f", 0, 0.3397, 0.582], ["Al", "6c", 0, 0, 0.0519], ["Al", "6c", 0, 0, 0.2818], ["Al", "6c", 0, 0, 0.3869], ["Al", "9d", 0.3341, 0, 0], ["Al", "9e", 0.208, 0, 0.5], ["Al", "18f", 0, 0.6708, 0.432]], "relaxed_in": "r²SCAN", "starting_structure": "a calculated one from the Open Quantum Materials Database", "slab": {"atoms": 130, "thickness_A": 10.5, "surface_cell": {"a": 7.25, "b": 27.26, "gamma": 90.0}}}, "ground_state": {"method": "r²SCAN", "program": "dft", "energy_above_hull_meV_per_atom": 0, "magnetic_order": "none"}, "run_times": {"this_property": ["The learned potential PET-OMat, first guess at the structure, which DFT may not use (26 atoms): 11 s on 4 vCPUs (AMD EPYC).", "The learned potential PET-OMat, screening and relaxations of candidate slabs, 4 runs: from 2.3 min (at most 200 atoms, 2 faces) to 6.5 min (at most 112 atoms, 12 faces) on 16 vCPUs (AMD EPYC), summing to 14 min.", "r²SCAN relaxation in a fixed cell, 5 runs (cell with vacuum): from 26 s (52 atoms, 25 k-points, 4 steps) to 4.3 min (104 atoms, 12 k-points, 5 steps) on 16 vCPUs, summing to 10 min.", "r²SCAN single point, 10 runs: from 39 s (26 atoms, 8×8×8 k-mesh) to 3.2 min (104 atoms, 24 k-points, cell with vacuum) on 16 vCPUs, summing to 16 min.", "Together these used 11 vCPU-hours.", "These runs were for 5 cuts of its faces together."]}}